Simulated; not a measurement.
{"pair": "Zn–Au", "atomic_numbers": [30, 79], "series": ["Short-range repulsion between Zn and another atom", "Short-range repulsion between Au and another atom"], "about": "The energy of two neutral atoms as they're pushed together, over that of the separate atoms in the same method. It sets how an ion scatters and slows in plasma etching, sputtering and implantation. Each value is that of the lowest electronic state found with the nuclei at rest. A real collision can be too fast to stay in that state, and can eject electrons, and in a solid the neighbours change the last few eV.", "method": "All-electron calculations in PySCF, spin-unrestricted, with scalar relativity (spin-free X2C), Gaussian nuclei, density fitting and no spin–orbit coupling. The basis is Dyall's uncontracted all-electron triple-zeta one, to which we added even-tempered diffuse functions, and d and f functions in its gaps. It has no counterpoise correction. Of the functionals, r²SCAN is the main one, and only ωB97M-V has a term for dispersion.", "search": "At each distance r²SCAN searched the spins and the numbers of filled σ, π, δ and φ orbitals, in the like double-zeta basis, with real orbitals and the symmetry C2v. It moved one electron at a time, tried the neighbouring distances' configurations and orbitals, and tried opposite spins on the two atoms. The other methods ranked up to twelve of its configurations within 2 eV of its lowest, in that basis. Its own lowest few and each of theirs were then run in the triple-zeta basis, where each method gives its lowest. They all start from r²SCAN's orbitals, so they can miss a state that it puts higher or lacks, as where Hartree–Fock would part the two spins further, or slide into another of the same symmetry. No solution's stability was tested, so one may be a saddle point, and too high. For each free atom, up to eight within 2 eV were run in every method. A d-block atom was also run from every high-spin filling of its s and d orbitals, and of their hybrids. Under about 100 eV, Hartree–Fock then made a like search of its own for the pair, and gives the lower of its two results. MP2 and CCSD(T) weren't run on that search's states.", "correlated_methods": "CCSD(T) is unrestricted MP2 in the triple-zeta basis, plus the difference between CCSD(T) and MP2 in the double-zeta one, without its highest empty orbitals. For the pair it's the lowest over the configurations that are lowest in r²SCAN, ωB97M-V or MP2. A run with an amplitude over 0.6 has broken down, and isn't counted, for the pair or for an atom. CCSD(T) also needs the same Hartree–Fock determinant in both bases. So under 100 eV it isn't given where a jump in the difference between their MP2 correlation energies suggests otherwise, as at about 0.2% of points. MP2 and CCSD(T) correlate the outer 23 of the 109 electrons, and are given only at distances where a gap still lies between those and the rest. In MP2 tests of four heavy pairs that freeze shallow shells, that raised the repulsion by up to 4% at 20 to 110 eV, and by up to 16% at a few eV.", "formulas": "ZBL, Kr–C and Molière aren't calculations of this pair. They're the general screened Coulomb formulas that simulators of sputtering and implantation use, with the last two on Firsov's screening length, as in SDTrimSP's manual (Mutzke et al., report IPP 2019-02).", "numerical_checks": "A sample of 89 pairs was searched again, about twice as widely. Atoms with open d shells are the hardest to search, and there is one such atom in 39 of those pairs, and two in 14. Of the sample's 1845 distances, the second search was over 0.05 eV lower at 5 (at worst by 0.08 eV, for Mg–La at 2.2 Å, or 4% of its energy of 2.11 eV), and the first at 4 (at worst by 0.12 eV, for Br–Zr at 2 Å, or 7.1% of its energy of -1.67 eV). At 24 test geometries of 12 pairs, a much finer grid, exact integrals on the same density, and dropping fewer nearly dependent functions each moved r²SCAN's repulsion by at most 0.004 eV, and at most 0.7%.", "lab_check": "This sort of pair hasn't been checked against measurements, which we have only for pairs of noble gases. Pairs of noble gases missed our check against 26 curves of 14 pairs, which were fitted to the scattering of fast beams between 1954 and 1974, and mostly come from one review (Leonas, Sov. Phys. Usp. 15, 266 (1973)). At the middles of those curves, from 0.4 to 78 eV, r²SCAN's closest approach is off by a mean 5.4% (the mark was 5%, the signed mean is +3.7% and the worst 13%), CCSD(T)'s by 5.4% and the ZBL formula's by 9.7%. In its changes between pairs, of a mean 0.61 Å, r²SCAN is off by 21% (the mark was a third), with the right sign in 219 of the 222 over 0.1 Å.", "free_atoms_in_r²SCAN": {"Zn": {"spin": 0, "highest_filled_level_eV": -6.22}, "Au": {"spin": 1, "highest_filled_level_eV": -6.33}}, "energies_eV": [{"distance_Å": 0.35, "r²SCAN": 8248.3, "LDA": 8231.1, "PBE0": 8243.3, "ωB97M-V": 8247.7, "Hartree–Fock": 8247.2, "ZBL": 9086.2, "Kr–C": 8241.7, "Molière": 9344.8}, {"distance_Å": 0.4, "r²SCAN": 5627.5, "LDA": 5614.0, "PBE0": 5624.0, "ωB97M-V": 5627.7, "Hartree–Fock": 5626.9, "ZBL": 6266.0, "Kr–C": 5635.5, "Molière": 6683.0}, {"distance_Å": 0.45, "r²SCAN": 3971.0, "LDA": 3959.8, "PBE0": 3968.6, "ωB97M-V": 3971.6, "Hartree–Fock": 3971.4, "ZBL": 4443.1, "Kr–C": 3957.2, "Molière": 4881.3}, {"distance_Å": 0.5, "r²SCAN": 2855.0, "LDA": 2845.5, "PBE0": 2853.3, "ωB97M-V": 2856.0, "Hartree–Fock": 2857.1, "ZBL": 3222.5, "Kr–C": 2840.5, "Molière": 3621.1}, {"distance_Å": 0.6, "r²SCAN": 1499.6, "LDA": 1493.5, "PBE0": 1498.8, "ωB97M-V": 1500.7, "Hartree–Fock": 1500.1, "ZBL": 1786.5, "Kr–C": 1542.4, "Molière": 2059.4}, {"distance_Å": 0.7, "r²SCAN": 827.1, "LDA": 823.0, "PBE0": 827.0, "ωB97M-V": 828.3, "Hartree–Fock": 827.5, "ZBL": 1044.0, "Kr–C": 883.3, "Molière": 1207.7}, {"distance_Å": 0.8, "r²SCAN": 484.5, "LDA": 481.3, "PBE0": 484.7, "ωB97M-V": 485.6, "Hartree–Fock": 485.7, "ZBL": 634.5, "Kr–C": 525.6, "Molière": 723.5}, {"distance_Å": 0.9, "r²SCAN": 296.5, "LDA": 293.8, "PBE0": 297.0, "ωB97M-V": 297.6, "Hartree–Fock": 298.7, "MP2": 298.1, "CCSD(T)": 298.4, "ZBL": 397.7, "Kr–C": 321.5, "Molière": 440.5}, {"distance_Å": 1.0, "r²SCAN": 186.1, "LDA": 183.8, "PBE0": 186.8, "ωB97M-V": 187.3, "Hartree–Fock": 188.9, "MP2": 187.4, "CCSD(T)": 187.8, "ZBL": 255.9, "Kr–C": 200.8, "Molière": 271.5}, {"distance_Å": 1.1, "r²SCAN": 118.4, "LDA": 116.4, "PBE0": 119.3, "ωB97M-V": 119.8, "Hartree–Fock": 122.2, "MP2": 119.6, "CCSD(T)": 120.1, "ZBL": 168.4, "Kr–C": 127.3, "Molière": 169.1}, {"distance_Å": 1.2, "r²SCAN": 75.08, "LDA": 73.39, "PBE0": 75.98, "ωB97M-V": 76.5, "Hartree–Fock": 78.82, "MP2": 75.39, "CCSD(T)": 76.28, "ZBL": 113.1, "Kr–C": 81.69, "Molière": 106.2}, {"distance_Å": 1.3, "r²SCAN": 47.21, "LDA": 45.86, "PBE0": 48.06, "ωB97M-V": 48.56, "Hartree–Fock": 50.42, "MP2": 47.39, "CCSD(T)": 48.15, "ZBL": 77.35, "Kr–C": 52.9, "Molière": 67.12}, {"distance_Å": 1.4, "r²SCAN": 29.39, "LDA": 28.29, "PBE0": 30.17, "ωB97M-V": 30.64, "Hartree–Fock": 32.17, "MP2": 29.48, "CCSD(T)": 30.16, "ZBL": 53.8, "Kr–C": 34.51, "Molière": 42.69}, {"distance_Å": 1.5, "r²SCAN": 17.94, "LDA": 17.04, "PBE0": 18.67, "ωB97M-V": 19.1, "Hartree–Fock": 20.43, "MP2": 18.0, "CCSD(T)": 18.61, "ZBL": 37.99, "Kr–C": 22.64, "Molière": 27.29}, {"distance_Å": 1.6, "r²SCAN": 10.57, "LDA": 9.817, "PBE0": 11.25, "ωB97M-V": 11.65, "Hartree–Fock": 12.85, "MP2": 10.62, "CCSD(T)": 11.19, "ZBL": 27.2, "Kr–C": 14.93, "Molière": 17.52}, {"distance_Å": 1.8, "r²SCAN": 2.824, "LDA": 2.285, "PBE0": 3.407, "ωB97M-V": 3.747, "Hartree–Fock": 4.754, "MP2": 2.907, "CCSD(T)": 3.374, "ZBL": 14.45, "Kr–C": 6.577, "Molière": 7.308}, {"distance_Å": 2.0, "r²SCAN": -0.203, "LDA": -0.605, "PBE0": 0.283, "ωB97M-V": 0.57, "Hartree–Fock": 1.405, "MP2": -0.085, "CCSD(T)": 0.286, "ZBL": 7.986, "Kr–C": 2.934, "Molière": 3.086}, {"distance_Å": 2.2, "r²SCAN": -1.211, "LDA": -1.524, "PBE0": -0.816, "ωB97M-V": -0.572, "Hartree–Fock": 0.103, "MP2": -1.057, "CCSD(T)": -0.78, "ZBL": 4.547, "Kr–C": 1.323, "Molière": 1.316}], "closest_approach": {"about": "The turning point of a head-on collision with that energy in the centre-of-mass frame, by interpolating each method's energies.", "values": [{"energy_eV": 1, "distance_Å": {"r²SCAN": 1.894, "LDA": 1.865, "PBE0": 1.932, "ωB97M-V": 1.958, "Hartree–Fock": 2.038, "MP2": 1.901, "CCSD(T)": 1.932, "ZBL": 2.776, "Kr–C": 2.271, "Molière": 2.265}, "formulas'_errors_in_%_of_r²SCAN's_distance": {"ZBL": 46.5, "Kr–C": 19.9, "Molière": 19.6}, "of_the_methods_but_Hartree–Fock": {"spread_in_%_of_r²SCAN's_distance": 4.9, "against_ZBL": "all stop the atoms closer together"}}, {"energy_eV": 3, "distance_Å": {"r²SCAN": 1.793, "LDA": 1.77, "PBE0": 1.818, "ωB97M-V": 1.833, "Hartree–Fock": 1.885, "MP2": 1.796, "CCSD(T)": 1.816, "ZBL": 2.353, "Kr–C": 1.994, "Molière": 2.007}, "formulas'_errors_in_%_of_r²SCAN's_distance": {"ZBL": 31.3, "Kr–C": 11.3, "Molière": 11.9}, "of_the_methods_but_Hartree–Fock": {"spread_in_%_of_r²SCAN's_distance": 3.5, "against_ZBL": "all stop the atoms closer together"}}, {"energy_eV": 10, "distance_Å": {"r²SCAN": 1.61, "LDA": 1.597, "PBE0": 1.622, "ωB97M-V": 1.629, "Hartree–Fock": 1.652, "MP2": 1.611, "CCSD(T)": 1.621, "ZBL": 1.923, "Kr–C": 1.697, "Molière": 1.728}, "formulas'_errors_in_%_of_r²SCAN's_distance": {"ZBL": 19.4, "Kr–C": 5.4, "Molière": 7.3}, "of_the_methods_but_Hartree–Fock": {"spread_in_%_of_r²SCAN's_distance": 2.0, "against_ZBL": "all stop the atoms closer together"}}, {"energy_eV": 30, "distance_Å": {"r²SCAN": 1.396, "LDA": 1.388, "PBE0": 1.401, "ωB97M-V": 1.405, "Hartree–Fock": 1.415, "MP2": 1.396, "CCSD(T)": 1.401, "ZBL": 1.57, "Kr–C": 1.433, "Molière": 1.479}, "formulas'_errors_in_%_of_r²SCAN's_distance": {"ZBL": 12.5, "Kr–C": 2.7, "Molière": 5.9}, "of_the_methods_but_Hartree–Fock": {"spread_in_%_of_r²SCAN's_distance": 1.2, "against_ZBL": "all stop the atoms closer together"}}, {"energy_eV": 100, "distance_Å": {"r²SCAN": 1.137, "LDA": 1.133, "PBE0": 1.139, "ωB97M-V": 1.14, "Hartree–Fock": 1.146, "MP2": 1.139, "CCSD(T)": 1.141, "ZBL": 1.232, "Kr–C": 1.154, "Molière": 1.213}, "formulas'_errors_in_%_of_r²SCAN's_distance": {"ZBL": 8.3, "Kr–C": 1.5, "Molière": 6.7}, "of_the_methods_but_Hartree–Fock": {"spread_in_%_of_r²SCAN's_distance": 0.6, "against_ZBL": "all stop the atoms closer together"}}, {"energy_eV": 300, "distance_Å": {"r²SCAN": 0.898, "LDA": 0.896, "PBE0": 0.898, "ωB97M-V": 0.898, "Hartree–Fock": 0.899, "ZBL": 0.963, "Kr–C": 0.914, "Molière": 0.979}, "formulas'_errors_in_%_of_r²SCAN's_distance": {"ZBL": 7.3, "Kr–C": 1.9, "Molière": 9.1}, "of_the_methods_but_Hartree–Fock": {"spread_in_%_of_r²SCAN's_distance": 0.3, "against_ZBL": "all stop the atoms closer together"}}, {"energy_eV": 1000, "distance_Å": {"r²SCAN": 0.667, "LDA": 0.666, "PBE0": 0.667, "ωB97M-V": 0.667, "Hartree–Fock": 0.667, "ZBL": 0.708, "Kr–C": 0.677, "Molière": 0.736}, "formulas'_errors_in_%_of_r²SCAN's_distance": {"ZBL": 6.2, "Kr–C": 1.5, "Molière": 10.4}, "of_the_methods_but_Hartree–Fock": {"spread_in_%_of_r²SCAN's_distance": 0.1, "against_ZBL": "all stop the atoms closer together"}}, {"energy_eV": 3000, "distance_Å": {"r²SCAN": 0.4925, "LDA": 0.492, "PBE0": 0.4924, "ωB97M-V": 0.4925, "Hartree–Fock": 0.4926, "ZBL": 0.512, "Kr–C": 0.4916, "Molière": 0.533}, "formulas'_errors_in_%_of_r²SCAN's_distance": {"ZBL": 3.9, "Kr–C": -0.2, "Molière": 8.1}, "of_the_methods_but_Hartree–Fock": {"spread_in_%_of_r²SCAN's_distance": 0.1, "against_ZBL": "all stop the atoms closer together"}}]}, "momentum_transfer_cross_section": {"about": "The classical scattering integral of 1 − cos θ over the impact area, at that energy in the centre-of-mass frame, by our own quadrature. A calculated curve counts only where it's positive, so the pair's attraction is left out. The nuclear stopping is the energy that the moving atom loses to one at rest, integrated over the impact area, and so is that area times half its loss in a head-on collision. It's for the elements' mean masses, and leaves out electronic stopping.", "values": [{"energy_eV": 100, "area_Å²": {"r²SCAN": 4.65, "LDA": 4.61, "PBE0": 4.67, "ωB97M-V": 4.68, "Hartree–Fock": 4.72, "MP2": 4.66, "CCSD(T)": 4.67, "ZBL": 5.5, "Kr–C": 4.77, "Molière": 5.2}, "formulas'_errors_in_%_of_r²SCAN's_area": {"ZBL": 18.4, "Kr–C": 2.6, "Molière": 11.8}, "nuclear_stopping": {"Zn on Au": {"energy_in_the_laboratory_eV": 133, "eV_Å²": {"r²SCAN": 232.0, "ZBL": 274.0}}, "Au on Zn": {"energy_in_the_laboratory_eV": 401, "eV_Å²": {"r²SCAN": 698.0, "ZBL": 827.0}}}}, {"energy_eV": 300, "area_Å²": {"r²SCAN": 2.99, "LDA": 2.98, "PBE0": 3.0, "ωB97M-V": 3.0, "Hartree–Fock": 3.01, "ZBL": 3.43, "Kr–C": 3.08, "Molière": 3.48}, "formulas'_errors_in_%_of_r²SCAN's_area": {"ZBL": 14.7, "Kr–C": 2.8, "Molière": 16.2}, "nuclear_stopping": {"Zn on Au": {"energy_in_the_laboratory_eV": 400, "eV_Å²": {"r²SCAN": 448.0, "ZBL": 513.0}}, "Au on Zn": {"energy_in_the_laboratory_eV": 1204, "eV_Å²": {"r²SCAN": 1350.0, "ZBL": 1550.0}}}}, {"energy_eV": 1000, "area_Å²": {"r²SCAN": 1.69, "LDA": 1.68, "PBE0": 1.69, "ωB97M-V": 1.69, "Hartree–Fock": 1.69, "ZBL": 1.92, "Kr–C": 1.75, "Molière": 2.05}, "formulas'_errors_in_%_of_r²SCAN's_area": {"ZBL": 13.6, "Kr–C": 3.6, "Molière": 21.5}, "nuclear_stopping": {"Zn on Au": {"energy_in_the_laboratory_eV": 1332, "eV_Å²": {"r²SCAN": 841.0, "ZBL": 956.0}}, "Au on Zn": {"energy_in_the_laboratory_eV": 4013, "eV_Å²": {"r²SCAN": 2530.0, "ZBL": 2880.0}}}}, {"energy_eV": 3000, "area_Å²": {"r²SCAN": 0.947, "LDA": 0.945, "PBE0": 0.947, "ωB97M-V": 0.947, "Hartree–Fock": 0.947, "ZBL": 1.04, "Kr–C": 0.957, "Molière": 1.13}, "formulas'_errors_in_%_of_r²SCAN's_area": {"ZBL": 9.8, "Kr–C": 1.1, "Molière": 19.8}, "nuclear_stopping": {"Zn on Au": {"energy_in_the_laboratory_eV": 3996, "eV_Å²": {"r²SCAN": 1420.0, "ZBL": 1560.0}}, "Au on Zn": {"energy_in_the_laboratory_eV": 12038, "eV_Å²": {"r²SCAN": 4270.0, "ZBL": 4690.0}}}}]}, "electronic_states": {"about": "In r²SCAN. The screening is the energy as a share of the bare nuclei's repulsion. The spin is the excess of electrons with one spin over those with the other, or 2S. Where S² is well over S(S + 1), the determinant mixes several spin states, and its spin needn't be the true ground state's. Other methods' spins are given where their lowest configuration's differs. A dipole is positive if the second atom's end is. The next configuration's energy is over the lowest's, and is given only where one that was run lies within 1 eV. It has to differ in its numbers of σ, π, δ or φ electrons, or of doubly filled orbitals.", "values": [{"distance_Å": 0.35, "screening": 0.0846, "electrons": "39 σ, 46 π, 20 δ, 4 φ", "spin": 3, "S²": 3.75, "highest_filled_level_eV": -3.73, "dipole_D": -1.28, "starts_tried": 14}, {"distance_Å": 0.4, "screening": 0.066, "electrons": "39 σ, 46 π, 20 δ, 4 φ", "spin": 3, "S²": 3.75, "highest_filled_level_eV": -3.73, "dipole_D": -2.5, "starts_tried": 15}, {"distance_Å": 0.45, "screening": 0.0524, "electrons": "39 σ, 46 π, 20 δ, 4 φ", "spin": 3, "S²": 3.75, "highest_filled_level_eV": -3.77, "dipole_D": -3.08, "spin_in_other_methods": {"LDA": 1, "ωB97M-V": 1}, "next_configuration_eV": 0.23, "starts_tried": 17}, {"distance_Å": 0.5, "screening": 0.0418, "electrons": "40 σ, 45 π, 20 δ, 4 φ", "spin": 1, "S²": 0.76, "highest_filled_level_eV": -3.29, "dipole_D": -2.4, "starts_tried": 9}, {"distance_Å": 0.6, "screening": 0.0264, "electrons": "40 σ, 45 π, 20 δ, 4 φ", "spin": 1, "S²": 0.76, "highest_filled_level_eV": -3.16, "dipole_D": -1.71, "starts_tried": 7}, {"distance_Å": 0.7, "screening": 0.017, "electrons": "40 σ, 45 π, 20 δ, 4 φ", "spin": 1, "S²": 0.76, "highest_filled_level_eV": -3.63, "dipole_D": -0.92, "starts_tried": 8}, {"distance_Å": 0.8, "screening": 0.0114, "electrons": "40 σ, 45 π, 20 δ, 4 φ", "spin": 1, "S²": 0.76, "highest_filled_level_eV": -4.18, "dipole_D": -0.24, "starts_tried": 9}, {"distance_Å": 0.9, "screening": 0.00782, "electrons": "40 σ, 45 π, 20 δ, 4 φ", "spin": 1, "S²": 0.76, "highest_filled_level_eV": -4.56, "dipole_D": 0.3, "spin_in_other_methods": {"Hartree–Fock": 3}, "next_configuration_eV": 0.8, "starts_tried": 10}, {"distance_Å": 1.0, "screening": 0.00545, "electrons": "40 σ, 45 π, 20 δ, 4 φ", "spin": 1, "S²": 0.76, "highest_filled_level_eV": -4.54, "dipole_D": 0.63, "spin_in_other_methods": {"Hartree–Fock": 3}, "next_configuration_eV": 0.72, "starts_tried": 10}, {"distance_Å": 1.1, "screening": 0.00382, "electrons": "40 σ, 45 π, 20 δ, 4 φ", "spin": 1, "S²": 0.76, "highest_filled_level_eV": -4.07, "dipole_D": 0.58, "next_configuration_eV": 0.49, "starts_tried": 12}, {"distance_Å": 1.2, "screening": 0.00264, "electrons": "41 σ, 44 π, 20 δ, 4 φ", "spin": 1, "S²": 0.76, "highest_filled_level_eV": -3.93, "dipole_D": -0.03, "next_configuration_eV": 0.63, "starts_tried": 9}, {"distance_Å": 1.3, "screening": 0.0018, "electrons": "41 σ, 44 π, 20 δ, 4 φ", "spin": 1, "S²": 0.76, "highest_filled_level_eV": -4.16, "dipole_D": -0.1, "starts_tried": 8}, {"distance_Å": 1.4, "screening": 0.00121, "electrons": "41 σ, 44 π, 20 δ, 4 φ", "spin": 1, "S²": 0.76, "highest_filled_level_eV": -4.29, "dipole_D": -0.17, "starts_tried": 6}, {"distance_Å": 1.5, "screening": 0.000788, "electrons": "41 σ, 44 π, 20 δ, 4 φ", "spin": 1, "S²": 0.76, "highest_filled_level_eV": -4.42, "dipole_D": -0.22, "starts_tried": 6}, {"distance_Å": 1.6, "screening": 0.000495, "electrons": "41 σ, 44 π, 20 δ, 4 φ", "spin": 1, "S²": 0.76, "highest_filled_level_eV": -4.53, "dipole_D": -0.28, "starts_tried": 6}, {"distance_Å": 1.8, "screening": 0.000149, "electrons": "41 σ, 44 π, 20 δ, 4 φ", "spin": 1, "S²": 0.76, "highest_filled_level_eV": -4.75, "dipole_D": -0.45, "starts_tried": 6}, {"distance_Å": 2.0, "screening": -1.19e-05, "electrons": "41 σ, 44 π, 20 δ, 4 φ", "spin": 1, "S²": 0.76, "highest_filled_level_eV": -4.93, "dipole_D": -0.69, "starts_tried": 8}, {"distance_Å": 2.2, "screening": -7.81e-05, "electrons": "41 σ, 44 π, 20 δ, 4 φ", "spin": 1, "S²": 0.76, "highest_filled_level_eV": -5.09, "dipole_D": -1.0, "starts_tried": 9}]}, "convergence_with_the_basis": [{"distance_Å": 0.5, "r²SCAN_eV": {"double_zeta": 2898.3, "triple_zeta": 2855.0, "quadruple_zeta": 2850.4}, "triple_over_quadruple_in_%": 0.2}, {"distance_Å": 0.9, "r²SCAN_eV": {"double_zeta": 301.8, "triple_zeta": 296.5, "quadruple_zeta": 295.2}, "triple_over_quadruple_in_%": 0.5}, {"distance_Å": 1.4, "r²SCAN_eV": {"double_zeta": 29.9, "triple_zeta": 29.39, "quadruple_zeta": 29.32}, "triple_over_quadruple_in_%": 0.2}, {"distance_Å": 1.8, "r²SCAN_eV": {"double_zeta": 2.966, "triple_zeta": 2.824, "quadruple_zeta": 2.812}, "triple_over_quadruple_in_%": 0.4}], "against_VASP": {"about": "How close VASP's PAW files can come. These are other runs than those above: r²SCAN without spin and with Fermi smearing of 0.3 eV, for the pair and its atoms, so that both codes treat spin and occupations alike. The values are free energies. VASP had its PBE-made files, a cubic box of 11 Å and the stated cutoff. Its error is against PySCF with all electrons, and includes those of its frozen cores, its overlapping spheres, its cutoff and its box, and that of PySCF's basis. The box's reached 3.5% in tests with Cs, at 3 eV. VASP's error is given as a percentage only where the all-electron repulsion is over 3 eV. A null is a run that didn't converge or finish, as VASP's may not where its spheres overlap far.", "values": [{"distance_Å": 1.0, "all_electrons_eV": 185.9, "VASP_eV": {"Zn and Au at 400 eV": 104.2, "Zn_sv_GW and Au_sv_GW at 900 eV": 206.5}, "error_in_%": {"Zn and Au at 400 eV": -43.9, "Zn_sv_GW and Au_sv_GW at 900 eV": 11.1}}, {"distance_Å": 1.1, "all_electrons_eV": 118.2, "VASP_eV": {"Zn and Au at 400 eV": 67.55, "Zn_sv_GW and Au_sv_GW at 900 eV": 125.0}, "error_in_%": {"Zn and Au at 400 eV": -42.8, "Zn_sv_GW and Au_sv_GW at 900 eV": 5.7}}, {"distance_Å": 1.2, "all_electrons_eV": 75.08, "VASP_eV": {"Zn and Au at 400 eV": 46.0, "Zn_sv_GW and Au_sv_GW at 900 eV": 77.65}, "error_in_%": {"Zn and Au at 400 eV": -38.7, "Zn_sv_GW and Au_sv_GW at 900 eV": 3.4}}, {"distance_Å": 1.3, "all_electrons_eV": 47.32, "VASP_eV": {"Zn and Au at 400 eV": 32.33, "Zn_sv_GW and Au_sv_GW at 900 eV": 48.83}, "error_in_%": {"Zn and Au at 400 eV": -31.7, "Zn_sv_GW and Au_sv_GW at 900 eV": 3.2}}, {"distance_Å": 1.4, "all_electrons_eV": 29.51, "VASP_eV": {"Zn and Au at 400 eV": 22.71, "Zn_sv_GW and Au_sv_GW at 900 eV": 30.45}, "error_in_%": {"Zn and Au at 400 eV": -23.0, "Zn_sv_GW and Au_sv_GW at 900 eV": 3.2}}, {"distance_Å": 1.5, "all_electrons_eV": 18.06, "VASP_eV": {"Zn and Au at 400 eV": 15.46, "Zn_sv_GW and Au_sv_GW at 900 eV": 18.58}, "error_in_%": {"Zn and Au at 400 eV": -14.4, "Zn_sv_GW and Au_sv_GW at 900 eV": 2.9}}, {"distance_Å": 1.6, "all_electrons_eV": 10.69, "VASP_eV": {"Zn and Au at 400 eV": 9.932, "Zn_sv_GW and Au_sv_GW at 900 eV": 10.96}, "error_in_%": {"Zn and Au at 400 eV": -7.1, "Zn_sv_GW and Au_sv_GW at 900 eV": 2.5}}, {"distance_Å": 1.8, "all_electrons_eV": 2.933, "VASP_eV": {"Zn and Au at 400 eV": 3.003, "Zn_sv_GW and Au_sv_GW at 900 eV": 2.998}}, {"distance_Å": 2.0, "all_electrons_eV": -0.115, "VASP_eV": {"Zn and Au at 400 eV": -0.062, "Zn_sv_GW and Au_sv_GW at 900 eV": -0.092}}, {"distance_Å": 2.2, "all_electrons_eV": -1.149, "VASP_eV": {"Zn and Au at 400 eV": -1.126, "Zn_sv_GW and Au_sv_GW at 900 eV": -1.132}}, {"distance_Å": 2.4, "all_electrons_eV": -1.344, "VASP_eV": {"Zn and Au at 400 eV": -1.335, "Zn_sv_GW and Au_sv_GW at 900 eV": -1.329}}]}, "run_times": ["a free atom's levels in PySCF, in r²SCAN and then Hartree–Fock, to choose its frozen core, 2 runs (1 atoms): 3 to 28 s each on 16 vCPUs (AMD EPYC).", "all-electron runs of a free atom in PySCF: a search of its configurations in r²SCAN, and then LDA, PBE0, ωB97M-V, Hartree–Fock, MP2 and CCSD(T), 2 runs (1 atoms): 11 to 216 s each on 16 vCPUs (AMD EPYC).", "all-electron runs of the pair at each distance in PySCF: a search of its configurations in r²SCAN, and then LDA, PBE0, ωB97M-V, Hartree–Fock, MP2 and CCSD(T) (2 atoms): 2,275 s on 32 vCPUs (AMD EPYC).", "a search of the pair's configurations, in all-electron Hartree–Fock in PySCF (2 atoms): 521 s on 32 vCPUs (AMD EPYC).", "all-electron runs of a free atom in PySCF, from each high-spin filling of its s and d orbitals: r²SCAN, LDA, PBE0, ωB97M-V, Hartree–Fock, MP2 and CCSD(T) (1 atoms): 109 s on 16 vCPUs (AMD EPYC).", "all-electron r²SCAN single points without spin in PySCF, of the pair and its atoms (2 atoms): 285 s on 16 vCPUs (Intel Xeon)."]}